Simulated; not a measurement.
{"formula": "RbPuO4", "space_group": "P2_1/c", "property": "orbital make-up of the electronic states", "method": {"name": "r²SCAN+U (U = 1 eV on Pu), with Löwdin's projections of the states", "program": "dft", "known_error": "We haven't tested it with a U on an f shell, and without a U another choice of orbitals often changes a share by 10 to 60% of itself, and typically moves a centre by 0.1 eV, or by 0.3 for an early metal's d and 0.7 for a metal's p."}, "notes": ["The DFT code projects the states on free atoms' orbitals, made orthogonal by Löwdin's method, and our own script averages over energy, so counts and shares are approximate.", "A shell's centre is the mean energy of the middle 80% of its filled states, over all its element's atoms, and its marks are the means around their 10% and 90% points. Its count includes its share of the bonds, so a formally empty shell has one too.", "What a shell has below the lowest energy that is counted, as in the 2s bands of N, O and F, is left out, so its count can be short.", "Energies are from the valence-band top, and states are counted down to −12 eV, or −17 for Rb 4p. A shell may have gaps between its marks, so its centre is a mean and needn't be a level. Weight in a distant band can pull a mark far out, and the centre too.", "The U lowers the filled states of the shell that it acts on and raises the empty ones, so these figures depend on its size.", "In reality the 5f states of Pu are much changed by spin–orbit coupling and by correlation, which are left out, so their figures are only a rough guide.", "The shares of the highest filled and the lowest empty state are means over any states that are degenerate with them. Those within 0.3 eV can differ, since a flatter band nearby can outweigh that state.", "The rest of the states lies in shells that aren't named, such as most elements' outer s, or in no orbital, as between the atoms. Most metals' empty p shells aren't projected on, so their neighbours' counts and shares take in part of that weight.", "The d shell of Pu is wide enough to take in part of the neighbours' states, so its weight in the filled states can be too high.", "These states are calculated without spin–orbit coupling, which would split Rb 4p.", "The remaining notes are on the crystal's structure and ground state.", "With spin–orbit coupling a gap in r²SCAN+U is usually too narrow, so it needn't be nearer the real one than the gap without.", "r²SCAN+U can choose the wrong magnetic order, or give one to a crystal that really has none."], "caution": "The crystal's structure or ground state is in some doubt; see the notes after the results.", "structure": {"cell": {"a": 6.103, "b": 8.124, "c": 8.203, "beta": 91.08}, "sites": [["Rb", "4e", 0.4831, 0.2041, 0.2468], ["Pu", "2a", 0, 0, 0], ["Pu", "2c", 0, 0, 0.5], ["O", "4e", 0.0933, 0.5197, 0.2273], ["O", "4e", 0.1121, 0.2248, 0.0037], ["O", "4e", 0.2719, 0.5718, 0.5517], ["O", "4e", 0.273, 0.5543, 0.9399]], "relaxed_in": "r²SCAN+U (U = 1 eV on Pu)", "starting_structure": "a guess, made by putting other elements into another crystal's structure, and relaxing or resizing it with learned potentials"}, "values": {"filled_shells": {"Rb 4p": {"electrons_per_atom": 6.0, "centre_eV": -8.54, "lower_mark_eV": -8.7, "upper_mark_eV": -8.4}, "Pu 6d": {"electrons_per_atom": 1.6, "centre_eV": -3.17, "lower_mark_eV": -4.2, "upper_mark_eV": -1.9}, "Pu 5f": {"electrons_per_atom": 4.8, "centre_eV": -1.65, "lower_mark_eV": -3.1, "upper_mark_eV": -0.4}, "O 2p": {"electrons_per_atom": 4.4, "centre_eV": -2.13, "lower_mark_eV": -3.7, "upper_mark_eV": -0.3}}, "shares_within_0.3_eV_of_the_valence_band_top_percent": {"O 2p": 73, "Pu 5f": 19, "the rest": 7}, "shares_within_0.3_eV_of_the_conduction_band_bottom_percent": {"Pu 5f": 84, "O 2p": 12, "Pu 6d": 1, "the rest": 3}, "shares_of_the_highest_filled_state_percent": {"O 2p": 68, "Pu 5f": 21, "the rest": 11}, "shares_of_the_lowest_empty_state_percent": {"Pu 5f": 88, "O 2p": 9, "the rest": 3}}, "ground_state": {"method": "r²SCAN+U", "program": "dft", "energy_above_hull_meV_per_atom": 12, "magnetic_order": "ferrimagnetic"}, "notes_on_the_results": {"notes": ["The highest energy at which Rb 4p holds most of the states is −8.40 eV, and the next band begins 4.20 eV above that.", "The remaining notes are on the crystal's structure and ground state.", "The ground state's moments on plutonium are the spins alone, without the orbital moments that spin–orbit coupling brings. The real moments on plutonium, and their order, may be quite different, or they may vanish.", "Its opposed Pu moments are equal, as in an antiferromagnet, and it counts as ferrimagnetic only because no symmetry relates their sites.", "The electrons with a U may settle in several states, and this is the lowest that a search found in this cell."]}, "run_times": {"this_property": ["r²SCAN+U single point with density of states (24 atoms, 36 k-points, 441-point k-mesh for the density of states, spin-polarised): 3.9 min on 16 vCPUs (Intel Xeon)."]}}